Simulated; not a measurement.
{"series": "Ions by the loss of Cl from SiHₙCl2, in the gas", "what_changes": "the number of H ligands, n", "about": "These values are gathered from the members' own records, and the series may have further members that aren't given here. A pair of members is compared in the methods that have both. The methods disagree on it if two put it in opposite orders, each by more than any stated margin, and it's otherwise too close to tell if one is within that margin. Signs are counted likewise. A percentage is null where the mean size is within the margin. Agreement between methods doesn't show that they're right.", "quantities": [{"quantity": "the threshold at 0 K of dissociative attachment, with the electron on what is lost, in eV", "methods_and_checks": ["A threshold is the least energy that an electron has to bring for the parts at rest, with no barrier or resonance calculated, and a negative one means that the step gives out energy. Single points in PySCF, in a triple-zeta basis with diffuse functions (quadruple zeta for CCSD(T)), on ωB97X-D3(BJ) structures, with a shared spin–orbit shift and, unless the value is vertical, zero-point energy. A member may never have been made. Each ion has the lowest form that any start reached. Other isomers weren't searched for, and may lie lower. Thresholds of attachment aren't checked against measurements."], "members": [{"member": "e⁻ + SiCl2 → SiCl + Cl⁻", "ωB97M-V": 0.96, "PBE0-D3(BJ)": 0.88, "r²SCAN-D4": 0.86, "B2GP-PLYP-D3(BJ)": 0.87, "CCSD(T)": 0.89}, {"member": "e⁻ + SiHCl2 → SiHCl + Cl⁻", "ωB97M-V": -0.34, "PBE0-D3(BJ)": 0.01, "r²SCAN-D4": 0.11, "B2GP-PLYP-D3(BJ)": -0.14, "CCSD(T)": -0.24}, {"member": "e⁻ + SiH2Cl2 → SiH2Cl + Cl⁻", "ωB97M-V": 1.19, "PBE0-D3(BJ)": 1.1, "r²SCAN-D4": 1.04, "B2GP-PLYP-D3(BJ)": 1.14, "CCSD(T)": 1.19}], "agreement": {"margin": 0.05, "all methods": {"on_each_member's_sign": {"agree": 2, "disagree": 1}, "on_each_pair's_order": {"agree": 3, "disagree": 0}}, "PBE0-D3(BJ) against ωB97M-V": {"on_each_member's_sign": {"agree": 2, "disagree": 0, "too_close_to_tell": 1}, "on_each_pair's_order": {"agree": 3, "disagree": 0}, "mean_difference": 0.06, "mean_absolute_difference_as_percent_of_the_mean_size": 20.9, "mean_absolute_difference_in_changes_between_members_as_percent_of_their_mean_size": 28.8}, "r²SCAN-D4 against ωB97M-V": {"on_each_member's_sign": {"agree": 2, "disagree": 1}, "on_each_pair's_order": {"agree": 3, "disagree": 0}, "mean_difference": 0.0667, "mean_absolute_difference_as_percent_of_the_mean_size": 28.1, "mean_absolute_difference_in_changes_between_members_as_percent_of_their_mean_size": 39.2}, "B2GP-PLYP-D3(BJ) against ωB97M-V": {"on_each_member's_sign": {"agree": 3, "disagree": 0}, "on_each_pair's_order": {"agree": 3, "disagree": 0}, "mean_difference": 0.02, "mean_absolute_difference_as_percent_of_the_mean_size": 13.7, "mean_absolute_difference_in_changes_between_members_as_percent_of_their_mean_size": 19.0}, "CCSD(T) against ωB97M-V": {"on_each_member's_sign": {"agree": 3, "disagree": 0}, "on_each_pair's_order": {"agree": 3, "disagree": 0}, "mean_difference": 0.01, "mean_absolute_difference_as_percent_of_the_mean_size": 6.8, "mean_absolute_difference_in_changes_between_members_as_percent_of_their_mean_size": 11.1}}}, {"quantity": "the threshold at 0 K of dissociative ionisation, in eV", "methods_and_checks": ["A threshold is the least energy that an electron has to bring for the parts at rest, with no barrier or resonance calculated, and a negative one means that the step gives out energy. Single points in PySCF, in a triple-zeta basis with diffuse functions (quadruple zeta for CCSD(T)), on ωB97X-D3(BJ) structures, with a shared spin–orbit shift and, unless the value is vertical, zero-point energy. A member may never have been made. Each ion has the lowest form that any start reached. Other isomers weren't searched for, and may lie lower. The check that follows covers only the members that are marked as within it. On 16 measured thresholds of dissociative ionisation (of halomethanes, three hydrides and three carbonyls), ωB97M-V is off by a mean of 0.25 eV (2.1%), which passes the limit of 3% that was set beforehand, as do its trends."], "members": [{"member": "e⁻ + SiCl2 → SiCl⁺ + Cl + 2 e⁻", "ωB97M-V": 11.66, "PBE0-D3(BJ)": 11.85, "r²SCAN-D4": 11.92, "B2GP-PLYP-D3(BJ)": 11.66, "CCSD(T)": 11.71}, {"member": "e⁻ + SiHCl2 → SiHCl⁺ + Cl + 2 e⁻", "ωB97M-V": 12.38, "PBE0-D3(BJ)": 12.52, "r²SCAN-D4": 12.58, "B2GP-PLYP-D3(BJ)": 12.38, "CCSD(T)": 12.46}, {"member": "e⁻ + SiH2Cl2 → SiH2Cl⁺ + Cl + 2 e⁻", "ωB97M-V": 12.53, "PBE0-D3(BJ)": 12.59, "r²SCAN-D4": 12.65, "B2GP-PLYP-D3(BJ)": 12.47, "CCSD(T)": 12.56}], "agreement": {"margin": 0.05, "all methods": {"on_each_member's_sign": {"agree": 3, "disagree": 0}, "on_each_pair's_order": {"agree": 3, "disagree": 0}}, "PBE0-D3(BJ) against ωB97M-V": {"on_each_member's_sign": {"agree": 3, "disagree": 0}, "on_each_pair's_order": {"agree": 3, "disagree": 0}, "mean_difference": 0.13, "mean_absolute_difference_as_percent_of_the_mean_size": 1.1, "mean_absolute_difference_in_changes_between_members_as_percent_of_their_mean_size": 14.9}, "r²SCAN-D4 against ωB97M-V": {"on_each_member's_sign": {"agree": 3, "disagree": 0}, "on_each_pair's_order": {"agree": 3, "disagree": 0}, "mean_difference": 0.193, "mean_absolute_difference_as_percent_of_the_mean_size": 1.6, "mean_absolute_difference_in_changes_between_members_as_percent_of_their_mean_size": 16.1}, "B2GP-PLYP-D3(BJ) against ωB97M-V": {"on_each_member's_sign": {"agree": 3, "disagree": 0}, "on_each_pair's_order": {"agree": 3, "disagree": 0}, "mean_difference": -0.02, "mean_absolute_difference_as_percent_of_the_mean_size": 0.2, "mean_absolute_difference_in_changes_between_members_as_percent_of_their_mean_size": 6.9}, "CCSD(T) against ωB97M-V": {"on_each_member's_sign": {"agree": 3, "disagree": 0}, "on_each_pair's_order": {"agree": 3, "disagree": 0}, "mean_difference": 0.0533, "mean_absolute_difference_as_percent_of_the_mean_size": 0.4, "mean_absolute_difference_in_changes_between_members_as_percent_of_their_mean_size": 5.7}}}, {"quantity": "the threshold at 0 K of dissociative attachment, with the electron on what remains, in eV", "methods_and_checks": ["A threshold is the least energy that an electron has to bring for the parts at rest, with no barrier or resonance calculated, and a negative one means that the step gives out energy. Single points in PySCF, in a triple-zeta basis with diffuse functions (quadruple zeta for CCSD(T)), on ωB97X-D3(BJ) structures, with a shared spin–orbit shift and, unless the value is vertical, zero-point energy. A member may never have been made. Each ion has the lowest form that any start reached. Other isomers weren't searched for, and may lie lower. Thresholds of attachment aren't checked against measurements."], "members": [{"member": "e⁻ + SiCl2 → SiCl⁻ + Cl", "ωB97M-V": 3.43, "PBE0-D3(BJ)": 3.1, "r²SCAN-D4": 3.07, "B2GP-PLYP-D3(BJ)": 3.22, "CCSD(T)": 3.18}, {"member": "e⁻ + SiHCl2 → SiHCl⁻ + Cl", "ωB97M-V": 2.2, "PBE0-D3(BJ)": 2.24, "r²SCAN-D4": 2.31, "B2GP-PLYP-D3(BJ)": 2.25, "CCSD(T)": 2.15}, {"member": "e⁻ + SiH2Cl2 → SiH2Cl⁻ + Cl", "ωB97M-V": 2.85, "PBE0-D3(BJ)": 2.86, "r²SCAN-D4": 2.92, "B2GP-PLYP-D3(BJ)": 2.91, "CCSD(T)": 2.86}], "agreement": {"margin": 0.05, "all methods": {"on_each_member's_sign": {"agree": 3, "disagree": 0}, "on_each_pair's_order": {"agree": 3, "disagree": 0}}, "PBE0-D3(BJ) against ωB97M-V": {"on_each_member's_sign": {"agree": 3, "disagree": 0}, "on_each_pair's_order": {"agree": 3, "disagree": 0}, "mean_difference": -0.0933, "mean_absolute_difference_as_percent_of_the_mean_size": 4.5, "mean_absolute_difference_in_changes_between_members_as_percent_of_their_mean_size": 30.1}, "r²SCAN-D4 against ωB97M-V": {"on_each_member's_sign": {"agree": 3, "disagree": 0}, "on_each_pair's_order": {"agree": 3, "disagree": 0}, "mean_difference": -0.06, "mean_absolute_difference_as_percent_of_the_mean_size": 6.4, "mean_absolute_difference_in_changes_between_members_as_percent_of_their_mean_size": 38.2}, "B2GP-PLYP-D3(BJ) against ωB97M-V": {"on_each_member's_sign": {"agree": 3, "disagree": 0}, "on_each_pair's_order": {"agree": 3, "disagree": 0}, "mean_difference": -0.0333, "mean_absolute_difference_as_percent_of_the_mean_size": 3.8, "mean_absolute_difference_in_changes_between_members_as_percent_of_their_mean_size": 22.0}, "CCSD(T) against ωB97M-V": {"on_each_member's_sign": {"agree": 3, "disagree": 0}, "on_each_pair's_order": {"agree": 3, "disagree": 0}, "mean_difference": -0.0967, "mean_absolute_difference_as_percent_of_the_mean_size": 3.7, "mean_absolute_difference_in_changes_between_members_as_percent_of_their_mean_size": 21.1}}}]}